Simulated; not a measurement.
{"formula": "Mg8IrIn2", "space_group": "Immm", "property": "plasma frequency and Fermi velocity", "method": {"name": "r²SCAN", "program": "The DFT code and BoltzTraP2 26.3.1", "known_error": "In our tests on 28 metals, its plasma frequencies missed the measured ones by 13% in the median and were mostly too high, most of all in the magnets Fe and FeSn, at 1.7 and 2.6 times the measured."}, "notes": ["BoltzTraP2 interpolated the bands from 1173 irreducible k-points. The sums over the Fermi surface are at 300 K, without spin–orbit coupling. The plasma frequency is Drude's, unscreened. All electrons are taken to have one mean free path λ, which isn't calculated. Correlations that make electrons heavier are left out."], "values": {"plasma_frequency_eV": 5.05, "rms_fermi_velocity_1e5_m_per_s": 8.23, "resistivity_times_mean_free_path_1e-16_ohm_m2": 16.6, "lowest_plasma_frequency_eV": 4.88, "highest_plasma_frequency_eV": 5.22, "resistivity_times_mean_free_path_along_best_axis_1e-16_ohm_m2": 15.5, "resistivity_times_mean_free_path_along_worst_axis_1e-16_ohm_m2": 17.4}, "structure": {"cell": {"a": 4.729, "b": 6.862, "c": 14.25}, "sites": [["Mg", "4g", 0, 0.228, 0], ["Mg", "4i", 0, 0, 0.176], ["Mg", "8l", 0, 0.2399, 0.3658], ["Ir", "2b", 0, 0.5, 0.5], ["In", "4j", 0.5, 0, 0.319]], "relaxed_in": "r²SCAN", "starting_structure": "a calculated one from the Alexandria database"}, "ground_state": {"method": "r²SCAN", "program": "dft", "energy_above_hull_meV_per_atom": 12, "magnetic_order": "none"}, "notes_on_the_results": {"notes": ["The plasma frequency is 5.22 eV along a, 5.04 along c and 4.88 along b, with a root mean square of 5.05. On their own k-mesh, these sums have 0.30 states per eV and atom at the Fermi level.", "The resistivity times λ is 15.5 × 10⁻¹⁶ Ω m² along a, 17.1 along c and 17.4 along b, with a harmonic mean of 16.6."]}, "run_times": {"this_property": ["r²SCAN single point with band energies, 7 runs (11 atoms, 192 k-points): from 7 s (bands at 65 k-points) to 32 s (bands at 1,173 k-points) on 16 vCPUs (AMD EPYC), summing to 2.0 min.", "BoltzTraP2, band interpolation and Boltzmann transport, 4 runs (11 atoms): from 8 s (5 bands, 65 irreducible k-points) to 12 s (6 bands, 1,173 irreducible k-points) on 4 vCPUs (Intel Xeon), summing to 36 s.", "Together these used 35 vCPU-minutes."]}}